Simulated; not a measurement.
{"formula": "EuGdV2O8", "space_group": "I-4m2", "property": "effective masses", "method": {"name": "r²SCAN without spin–orbit coupling or phonons, as the bare bands' conductivity masses, averaged over each edge's carriers at 300 K", "program": "The DFT code and BoltzTraP2 26.3.1"}, "notes": ["A carrier's mass is the harmonic mean over directions.", "The distance to the next band is the least at one k-point, among the states within 0.1 eV of the edge.", "The masses are averaged over magnetic domains.", "A density-of-states mass is that of one band with both spins which would hold as many carriers.", "Spin–orbit coupling on its heavy atoms can change the masses markedly.", "The moments are held in their order, which a real crystal may have lost at 300 K. Another order, even of nearly the same energy, can halve or double a heavy mass.", "Values are capped at 50 mₑ. A heavier mass is only rough, and the interpolation's noise can make it far too light.", "The remaining notes are on the crystal's structure and ground state.", "r²SCAN puts Eu's filled 4f levels too high, which narrows the gap of a compound of divalent Eu or closes it, and its volume can be 5% too small. It also binds trivalent Eu too weakly, by about 0.6 eV for each Eu atom beyond its usual error, in our test against measurement.", "Beside the open 4f shell of trivalent Ce, Eu or Yb, the gap in r²SCAN usually opens at the 4f levels, and was 4 to 8 times too narrow in our tests on five oxides.", "r²SCAN can choose the wrong magnetic order, or give one to a crystal that really has none."], "caution": "Some of these results are doubtful; see the notes after them.", "values": {"electron_mass_mₑ": "over 50", "electron_masses_by_direction_mₑ": {"in the ab plane": 39, "along c": "over 50"}, "electron_density_of_states_mass_mₑ": 13, "effective_density_of_conduction_states_at_300_K_per_cm3": 1.2e+21, "distance_to_the_next_conduction_band_of_its_spin_eV": 2.57, "distance_to_the_conduction_bottom_of_the_other_spin_eV": 0.03, "hole_mass_mₑ": 14, "hole_masses_by_direction_mₑ": {"in the ab plane": 12, "along c": 20}, "hole_density_of_states_mass_mₑ": 16, "effective_density_of_valence_states_at_300_K_per_cm3": 1.6e+21, "distance_to_the_next_valence_band_of_its_spin_eV": 0.0, "distance_to_the_valence_top_of_the_other_spin_eV": 0.0}, "structure": {"cell": {"a": 7.226, "c": 6.356}, "sites": [["Eu", "2a", 0, 0, 0], ["Gd", "2c", 0, 0.5, 0.25], ["V", "2b", 0, 0, 0.5], ["V", "2d", 0, 0.5, 0.75], ["O", "8i", 0.1827, 0, 0.6705], ["O", "8i", 0.3183, 0, 0.078]], "relaxed_in": "r²SCAN", "starting_structure": "a guess, made by putting other elements into another crystal's structure, and relaxing or resizing it with learned potentials"}, "ground_state": {"method": "r²SCAN", "program": "dft", "energy_above_hull_meV_per_atom": 3, "magnetic_order": "ferrimagnetic"}, "notes_on_the_results": {"notes": ["Electrons: 38.7 mₑ in the ab plane and 150 along c, with a harmonic mean of 52. Their density-of-states mass, that of one band with both spins which would hold as many carriers as all their valleys do, is 13.3 mₑ. At the edge's own wavevector, the next band of its spin lies 2.89 eV higher. Among the states within 0.1 eV of the edge, that vertical distance falls to about 2.57 eV. The other spin's edge lies about 0.03 eV higher.", "The gap of these bands, 0.69 eV, is well under HSE06's, 3.46, so their edges may be other states than the real ones, or have other shapes.", "The magnetic cell is twice as large as the crystal's primitive cell. That folds the bands, so the next band can be the same one, brought from another wavevector.", "The remaining notes are on the crystal's structure and ground state.", "Its Eu has a moment of about 6 μB, which marks it as trivalent, or nearly so. The real trivalent ion has no moment in its ground state, since its orbital moment, which is left out here, cancels its spin. r²SCAN also puts its one empty majority-spin 4f level at or just above the Fermi level, which closes any real gap or makes it far too narrow.", "Its opposed Eu and Gd moments are equal, as in an antiferromagnet, and it counts as ferrimagnetic only because the cell that was calculated lacks the symmetry that relates their sites in the structure that is given.", "In its magnetic order, a distortion shifts atoms by up to 0.02 Å, which is averaged out in the structure that is given."], "on_the_method": {"known_error": "We have no test on magnets or on bands as narrow as its electrons' and holes', whose masses depend strongly on the functional, and whose real carriers often hop as small polarons."}}, "run_times": {"this_property": ["r²SCAN single point with band energies, 5 runs (24 atoms, 108 k-points, spin-polarised): from 46 s (bands at 1 k-point) to 4.0 min (bands at 320 k-points) on 16 vCPUs (Intel Xeon), summing to 12 min.", "BoltzTraP2, band interpolation and Boltzmann transport (24 atoms, 20 bands, 280 irreducible k-points): 5 s on 4 vCPUs (AMD EPYC).", "Together these used 3.2 vCPU-hours."]}}